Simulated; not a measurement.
{"material": "amorphous Ge₄₇Te₅₃", "family": "selector and phase-change alloys", "design": {"base": "Te", "second": "Ge", "second_percent": 47, "third": null, "third_percent": 0, "fourth": null, "fourth_percent": 0}, "nominal_atomic_percent": {"Ge": 47.0, "Te": 53.0}, "method": "One cell of this glass, which learned potentials quenched from the melt and DFT then relaxed. One cell's values scatter about the glass's. The melts were cooled under a load, which was chosen to bring six trial glasses near their measured densities. So fast a quench leaves more disorder than a real glass has, and the composition may really crystallise or unmix. VASP then calculated the cells in r²SCAN+rVV10 at one k-point, without spin. A cell counts as relaxed if no force is over 0.15 eV/Å. A learned potential proposes how the ions follow a strain or a field, and directions in which it slides are pinned. That can leave one cell's modulus a fifth too high. The moduli are Voigt's averages, an upper bound. Neighbours are counted within 0.4 Å of the sum of their covalent radii but not across four-membered rings, and their means are over the atoms. The mean bond length averages each kind of bond's median. The formation energy is from the elements' crystals and molecules, whose runs had their own cutoff and k-meshes, with no correction. The electrons' responses are plain r²SCAN's. The spectrum is of independent electrons on a finer mesh, with the empty bands raised by HSE06's shift. Tauc's line is fitted where α is 100,000 to 400,000 per cm. The index is at 1550 nm, from that spectrum alone. The index leaves out the defects' absorption, below the Tauc gap or under 0.25 eV in r²SCAN. A nearly gapless cell's index can be a fifth from the others'.", "check_against_measurements": {"summary": "Against measurements on chalcogenide films and glasses, this method's mean error, and its root-mean-square error in a change, were: density 3% low and 4% (32 cases, and 1 with no value); Young's modulus 14% low and 20% (32 cases); index 7% high and 11% (18 cases); dielectric constant κ 4% high and 24% (8 cases, and 2 with no value); Tauc gap 22% low and 29% (27 cases). Over amorphous materials of all sorts, they were 1% high and 2% for 50 bond lengths, and 1% high and 13% for 53 coordination numbers. Between like materials the Tauc gap did no better than predicting no change. There were too few cases to judge dielectric constant κ. No formation energy or thermal conductivity was compared.", "properties": {"density": {"bar": "met", "least_change_taken_as_resolved": "10%"}, "Young's modulus": {"bar": "missed, with an error in a change of 20%, against a bar of 13% and 44% for predicting no change", "least_change_taken_as_resolved": "22%"}, "refractive index": {"bar": "missed, with an error in a change of 11%, against a bar of 3.5% and 22% for predicting no change", "least_change_taken_as_resolved": "13%"}, "mean bond length": {"bar": "missed, with an error in a change of 2.7% among films, against a bar of 2% and 22% for predicting no change", "least_change_taken_as_resolved": "4%"}, "mean coordination number": {"bar": "missed, with an error in a change of 13% (15% among films), against a bar of 10% and 69% for predicting no change", "least_change_taken_as_resolved": "17%"}}, "failed": {"Tauc gap, between like materials": "an error in a change of 29%, against a bar of 9% and 24% for predicting no change"}}, "atoms_in_the_cell": {"Ge": 47, "Te": 53}, "density_g_per_cm3": 5.594, "youngs_modulus_gpa": 25.958, "mean_coordination": 3.02, "mean_bond_length_angstrom": 2.737, "formation_energy_ev_per_atom": 0.062, "refractive_index": 4.819, "bulk_modulus_gpa": 20.825, "shear_modulus_gpa": 10.043, "hse06_gap_between_levels_at_gamma_ev": 0.309, "failures": ["It gave no response to a field. Its gap in r²SCAN is under 0.25 eV, which is too narrow for a finite field."], "structure_from_the_learned_potential": {"cubic_cell_side_angstrom": 14.38, "positions_angstrom": {"Ge": [[4.845, 11.991, 3.9], [3.198, 11.748, 0.69], [0.017, 10.513, 1.883], [6.42, 2.015, 11.32], [9.221, 9.816, 9.637], [12.215, 7.332, 12.117], [5.736, 11.263, 14.294], [0.838, 9.849, 12.673], [13.035, 11.834, 3.646], [12.688, 3.39, 4.677], [11.578, 2.036, 8.274], [6.006, 8.944, 10.459], [0.542, 11.641, 5.439], [7.307, 1.132, 13.846], [4.706, 6.532, 7.314], [0.406, 4.447, 3.852], [7.1, 5.982, 8.524], [3.358, 10.036, 7.81], [2.921, 4.737, 0.914], [7.541, 12.754, 10.982], [5.326, 14.191, 7.854], [11.438, 12.252, 7.513], [13.565, 0.232, 10.778], [3.592, 11.801, 11.224], [8.82, 9.266, 5.955], [1.409, 13.469, 11.479], [11.43, 7.224, 4.046], [4.706, 5.675, 12.117], [9.727, 6.507, 0.35], [10.036, 5.775, 6.027], [2.061, 7.887, 5.008], [2.62, 4.051, 4.938], [10.446, 1.981, 12.263], [1.263, 4.151, 12.074], [3.889, 1.882, 10.961], [13.031, 0.887, 5.205], [12.423, 8.207, 7.688], [2.47, 0.437, 4.362], [12.979, 8.694, 0.778], [11.418, 2.497, 1.44], [6.062, 4.901, 5.201], [8.824, 11.895, 1.523], [6.13, 8.511, 2.578], [13.185, 4.105, 11.405], [4.899, 1.386, 4.869], [10.296, 0.473, 2.545], [6.333, 5.298, 1.667]], "Te": [[0.686, 9.343, 6.861], [7.693, 6.657, 3.873], [7.845, 10.538, 3.538], [12.855, 6.121, 14.361], [10.423, 0.062, 5.117], [7.001, 7.486, 0.163], [7.714, 14.253, 2.039], [8.022, 4.028, 6.925], [7.507, 0.583, 9.323], [14.072, 2.46, 9.378], [9.63, 7.309, 8.36], [3.981, 6.228, 2.747], [1.056, 3.093, 1.672], [2.061, 5.822, 6.848], [9.388, 3.349, 14.236], [5.521, 13.508, 12.758], [14.14, 7.008, 3.415], [6.47, 2.886, 3.393], [1.261, 2.065, 6.203], [2.751, 0.13, 9.383], [9.321, 14.051, 12.768], [0.585, 12.163, 14.197], [3.15, 4.309, 10.206], [10.588, 4.232, 3.323], [3.691, 7.855, 9.52], [10.339, 3.499, 10.163], [11.185, 13.916, 9.723], [11.968, 10.292, 9.364], [4.901, 8.807, 5.885], [4.452, 9.559, 12.641], [11.32, 12.647, 1.414], [2.478, 9.875, 2.481], [10.602, 8.749, 1.856], [6.535, 13.721, 5.355], [8.484, 11.4, 7.568], [13.774, 6.641, 10.205], [9.675, 7.107, 12.075], [12.471, 9.882, 12.798], [7.023, 4.611, 10.901], [12.898, 1.437, 13.056], [5.026, 3.713, 14.055], [2.999, 12.617, 5.901], [3.941, 13.903, 2.051], [14.209, 14.246, 3.015], [8.417, 10.77, 13.629], [12.386, 4.714, 6.912], [13.991, 13.344, 7.228], [1.087, 10.992, 10.231], [5.429, 11.39, 9.28], [2.009, 6.3, 13.458], [2.196, 1.744, 12.995], [11.48, 9.636, 5.449], [4.823, 2.474, 7.24]]}}, "structure_relaxed_by_dft": {"cubic_cell_side_angstrom": 14.456, "positions_angstrom": {"Ge": [[4.928, 12.125, 3.939], [3.284, 11.815, 0.684], [0.157, 10.454, 1.959], [6.425, 2.086, 11.444], [9.214, 9.813, 9.604], [12.203, 7.358, 12.197], [5.888, 11.302, 14.357], [0.915, 9.811, 12.76], [13.169, 11.866, 3.613], [12.683, 3.355, 4.702], [11.824, 2.11, 8.207], [6.076, 9.089, 10.441], [0.488, 11.618, 5.521], [7.425, 1.101, 13.967], [4.789, 6.605, 7.298], [0.302, 4.483, 3.815], [7.169, 5.931, 8.561], [3.284, 10.061, 7.924], [2.885, 4.8, 0.926], [7.507, 12.898, 10.992], [5.19, 14.278, 7.879], [11.435, 12.364, 7.57], [13.534, 0.201, 10.847], [3.652, 11.899, 11.351], [8.762, 9.4, 5.84], [1.354, 13.47, 11.553], [11.398, 7.296, 4.041], [4.71, 5.742, 12.278], [9.778, 6.532, 0.404], [10.004, 5.736, 6.053], [2.115, 7.959, 5.002], [2.601, 3.993, 4.799], [10.415, 2.045, 12.202], [1.183, 4.174, 12.295], [3.869, 1.915, 11.122], [13.333, 0.879, 5.389], [12.382, 8.333, 7.64], [2.538, 0.405, 4.412], [13.157, 8.638, 0.802], [11.542, 2.654, 1.308], [6.149, 4.912, 5.255], [9.035, 11.943, 1.394], [6.143, 8.587, 2.664], [13.136, 4.195, 11.548], [4.913, 1.504, 4.891], [10.592, 0.478, 2.441], [6.438, 5.289, 1.699]], "Te": [[0.651, 9.313, 6.91], [7.729, 6.734, 3.983], [7.845, 10.69, 3.477], [12.873, 6.073, 14.388], [10.769, 14.393, 5.026], [7.008, 7.575, 0.247], [7.979, 14.317, 2.022], [8.014, 3.92, 7.006], [7.392, 0.671, 9.358], [14.172, 2.538, 9.58], [9.71, 7.248, 8.461], [4.027, 6.126, 2.855], [0.887, 3.201, 1.583], [2.216, 5.793, 6.754], [9.393, 3.377, 14.276], [5.585, 13.598, 12.897], [14.122, 7.059, 3.525], [6.588, 2.891, 3.415], [1.369, 1.982, 6.39], [2.684, 0.156, 9.517], [9.35, 14.13, 12.693], [0.646, 12.128, 14.331], [3.102, 4.372, 10.408], [10.618, 4.258, 3.294], [3.754, 7.86, 9.548], [10.372, 3.512, 10.015], [11.162, 14.094, 9.704], [11.979, 10.365, 9.369], [4.843, 8.878, 5.896], [4.58, 9.62, 12.685], [11.528, 12.697, 1.186], [2.686, 9.855, 2.422], [10.721, 8.819, 1.82], [6.546, 13.894, 5.417], [8.41, 11.407, 7.59], [13.786, 6.625, 10.28], [9.637, 7.173, 12.22], [12.623, 9.891, 12.9], [7.05, 4.675, 10.991], [12.818, 1.423, 13.123], [5.005, 3.728, 14.168], [2.972, 12.663, 5.927], [3.94, 14.01, 2.074], [0.024, 14.297, 3.179], [8.486, 10.774, 13.561], [12.464, 4.766, 6.926], [14.026, 13.283, 7.402], [1.152, 10.996, 10.311], [5.363, 11.501, 9.265], [1.997, 6.441, 13.601], [2.201, 1.77, 13.171], [11.485, 9.783, 5.445], [4.544, 2.523, 7.308]]}}, "run_times": ["melt and quench on a learned NEP in LAMMPS, and an anneal on PET-MAD-S 1.6, 6 runs (100 atoms): 1,084 to 1,390 s each on 4 vCPUs (AMD EPYC, Intel Xeon).", "r²SCAN+rVV10 relaxation in VASP, 6 runs (100 atoms): 621 to 881 s each on 16 vCPUs (AMD EPYC, Intel Xeon).", "r²SCAN response to a field in VASP, with no result, 3 runs: 65 to 154 s each on 16 vCPUs (AMD EPYC, Intel Xeon).", "r²SCAN+rVV10 elastic constants in VASP, 5 runs (100 atoms): 670 to 1,339 s each on 16 vCPUs (AMD EPYC, Intel Xeon).", "HSE06 levels in VASP, 4 runs (100 atoms): 157 to 227 s each on 16 vCPUs (AMD EPYC, Intel Xeon).", "r²SCAN optical spectrum in VASP, 4 runs (100 atoms): 340 to 856 s each on 16 vCPUs (AMD EPYC, Intel Xeon).", "r²SCAN response to a field in VASP (100 atoms): 3,559 s on 16 vCPUs (AMD EPYC).", "r²SCAN+rVV10 force constants in VASP (100 atoms): 841 s on 16 vCPUs (AMD EPYC).", "r²SCAN+rVV10 elastic constants in VASP, with no result: 247 s on 16 vCPUs (Intel Xeon)."]}